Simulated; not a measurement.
{"formula": "RbLiTl2Se2", "space_group": "Pmc2_1", "property": "Bader charges", "method": {"name": "r²SCAN+rVV10, with Bader's analysis of the density", "program": "our DFT code", "known_error": "In our tests on over 100 crystals, our DFT code's and VASP's mean charges of an element differed by 0.01 e in the median, and by about 0.3 e at most, in perchlorates, where our DFT code's match a calculation with all the electrons."}, "notes": ["Sites are numbered by element in the order of the structure's list, and are given only where an element's atoms differ by 0.05 e or more.", "A Bader charge is not an oxidation state: in a salt it's usually smaller, and in an alloy it also counts how the atoms share the space.", "Our own script averages the atoms' charges, and gives any maximum of the density on a bond between two like atoms of a non-metal or metalloid to those atoms.", "The values leave out spin–orbit coupling.", "The remaining notes are on the crystal's structure and ground state.", "The gap in r²SCAN+rVV10 is typically 20 to 30% too narrow, by our tests.", "With spin–orbit coupling a gap in r²SCAN+rVV10 is usually too narrow, so it needn't be nearer the real one than the gap without."], "values": {"mean_charges_e": {"Rb": 0.77, "Li": 0.87, "Tl": 0.41, "Se": -1.23}, "charges_of_unlike_sites_e": {"Tl1": 0.37, "Tl2": 0.45, "Se1": -1.27, "Se2": -1.2}, "mean_basin_volumes_Å3": {"Rb": 28.3, "Li": 4.0, "Tl": 32.2, "Se": 41.2}}, "structure": {"cell": {"a": 4.43, "b": 10.779, "c": 7.5}, "sites": [["Rb", "2a", 0, 0.0245, 0], ["Li", "2b", 0.5, 0.2357, 0.4098], ["Tl", "2a", 0, 0.3605, 0.6619], ["Tl", "2b", 0.5, 0.3894, 0.0285], ["Se", "2a", 0, 0.2722, 0.2685], ["Se", "2b", 0.5, 0.175, 0.7308]], "relaxed_in": "r²SCAN+rVV10", "starting_structure": "a calculated one from the Alexandria database"}, "ground_state": {"method": "r²SCAN+rVV10", "program": "our DFT code", "energy_above_hull_meV_per_atom": 35, "magnetic_order": "none"}, "run_times": {"this_property": ["Our DFT code, r²SCAN+rVV10 single point with Bader charges (12 atoms, 120 k-points): 60 s on 4 vCPUs (Intel Xeon)."]}}